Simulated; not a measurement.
{"formula": "CoSb2O6", "space_group": "P4_2/mnm", "property": "sound speeds, the Debye temperature, and rough estimates of the thermal conductivity", "method": {"name": "Christoffel's equation for sound, starting from the crystal as relaxed in LDA", "program": "dft", "run_in": "LDA", "by_quantity": ["Debye temperature, longitudinal speed of sound, transverse speed of sound: LDA, from the elastic constants"], "in_general": "The elastic constants, from strained cells in the ground state's own method, give the speeds and the Debye temperature. Cahill's model gives the conductivity of a glass, and Slack's formula a rough one for the crystal, with no scattering calculated and the anharmonicity guessed from Poisson's ratio. In our test on 51 measured crystals, with r²SCAN's elastic constants, Slack's was typically off by a factor of 2.6, either way. The ground state's own program gives the stresses. Our own scripts fit the elastic constants to them, and apply the published formulas.", "caveats": ["The ground state's runs didn't search the filling of the open d or f shell, so a state of lower energy, perhaps with a gap, may have been missed."]}, "caution": "Some of these results are doubtful; see the notes after them.", "values": {"longitudinal_sound_speed_of_a_polycrystal_in_km/s": 6.77, "shear_sound_speed_of_a_polycrystal_in_km/s": 3.67, "Debye_mean_of_the_sound_speeds_in_km/s": 4.03, "highest_sound_speed_in_any_direction_in_km/s": 7.67, "lowest_sound_speed_in_any_direction_in_km/s": 2.44, "acoustic_impedance_of_a_polycrystal_in_MRayl": 45.3, "Debye_temperature_from_the_elastic_constants_in_K": 539, "least_lattice_thermal_conductivity_at_300_K_by_Cahill's_model_in_W/(m_K)": 1.28, "lattice_thermal_conductivity_at_300_K_by_Slack's_formula_in_W/(m_K)": null}, "structure": {"cell": {"a": 4.61, "c": 9.308}, "sites": [["Co", "2a", 0, 0, 0], ["Sb", "4e", 0, 0, 0.3327], ["O", "4f", 0.303, 0.303, 0], ["O", "8j", 0.3054, 0.3054, 0.3322]], "relaxed_in": "LDA", "starting_structure": "a measured one from the Crystallography Open Database"}, "notes_on_the_results": {"notes": ["Sound, from the elastic constants by the DFT code's LDA: in a polycrystal 6.77 km/s lengthwise and 3.67 in shear, from a bulk modulus of 186 GPa, a shear modulus of 90.3 GPa and a density of 6.69 g/cm³. Its acoustic impedance is 45.3 MRayl.", "The three waves' speeds in km/s are 6.14, 5.21 and 3.70 along a; 7.05, 3.70 and 3.70 along c. Over all directions they range from 2.44 to 7.67.", "Debye temperature: 539 K, from a mean speed of 4.03 km/s, which is over the single crystal's directions and weights the slowest waves most.", "Cahill's model gives 1.28 W/(m K) at 300 K for the conductivity that its lattice would have as a glass, which is roughly the least that it could have.", "In LDA it is a metal, whose electrons carry and scatter heat, so Slack's estimate is left out.", "The constants are rough, as the moments change abruptly under strain and the different strains' results disagree by up to 21 GPa.", "A strain moves atoms by up to 0.08 Å, so a constant may depend on the strain's size."], "on_the_method": {"caveats": ["The constants are rough, as the moments change abruptly under strain and the different strains' results disagree by up to 21 GPa."]}}, "run_times": {"this_calculation": ["LDA relaxation in a fixed cell for the elastic constants, 7 runs (36 atoms, 432 k-points, spin-polarised): from 18 min (3 steps) to 87 min (8 steps) on 16 vCPUs, summing to 5.4 h.", "LDA single point for the elastic constants (36 atoms, 432 k-points, spin-polarised): 9.0 min on 16 vCPUs (Intel Xeon).", "Together these used 88 vCPU-hours."]}}